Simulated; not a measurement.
{"formula": "Rb3ScPu2Te6", "space_group": "C2/m", "property": "electric field gradients and quadrupole couplings", "method": {"name": "r²SCAN+rVV10", "program": "dft", "known_error": "In our tests on 74 crystals, none a known magnet or with a U, 83 quadrupole couplings lay typically 10% from the measured ones, but small ones can be far off, and in four salts with nearly degenerate d orbitals Fe's Mössbauer splittings were mostly 1.6 to 3 times too large."}, "notes": ["The gradients are for atoms at rest. Vzz is the tensor's principal value of largest size. A coupling is the size of eQVzz/h, for the isotope's tabulated quadrupole moment Q (Stone, IAEA, INDC(NDS)-0833, 2021). A site's number counts its element's sites in the structure's order.", "Spin–orbit coupling is left out, which can move the gradients at and beside Pu and Te. In our tests it moved some heavy elements' by next to nothing, and Bi's in Bi₂Se₃ by over half.", "The gradients are those of the magnetic state, whose order, uneven filling of the orbitals or slight distortion can give a site a gradient or an asymmetry that the structure's symmetry forbids. Where it makes a site's atoms differ, the largest is given. An NQR line leaves out the hyperfine field of that order, which would split it.", "The remaining notes are on the crystal's structure and ground state.", "A partly filled 5f shell has several states in r²SCAN, and a calculation can end in one that is up to 0.1 eV per atom above the lowest, with another gap and another ranking of the magnetic orders.", "With moments on an open 5f shell, the gap in r²SCAN+rVV10 was typically one to two thirds of HSE06's in our tests, both without spin–orbit coupling, which may narrow them.", "r²SCAN+rVV10 can choose the wrong magnetic order, or give one to a crystal that really has none."], "caution": "The crystal's structure or ground state is in some doubt; see the notes after the results.", "structure": {"cell": {"a": 7.776, "b": 13.634, "c": 8.772, "beta": 107.53}, "sites": [["Rb", "2a", 0, 0, 0], ["Rb", "4g", 0, 0.3279, 0], ["Sc", "2d", 0, 0.5, 0.5], ["Pu", "4h", 0, 0.1658, 0.5], ["Te", "4i", 0.2497, 0, 0.7012], ["Te", "8j", 0.2244, 0.3415, 0.6982]], "relaxed_in": "r²SCAN+rVV10", "starting_structure": "a calculated one from the Alexandria database"}, "values": {"sites": {"Rb1": {"Vzz_1e21_V_per_m2": -3.73, "asymmetry": 0.19, "isotope": "87Rb", "quadrupole_coupling_size_MHz": 12.0, "highest_NQR_line_MHz": 6.05}, "Rb2": {"Vzz_1e21_V_per_m2": -3.54, "asymmetry": 0.04, "isotope": "87Rb", "quadrupole_coupling_size_MHz": 11.4, "highest_NQR_line_MHz": 5.72}, "Sc": {"Vzz_1e21_V_per_m2": 0.21, "asymmetry": 0.03, "Vzz_axis": "at 72° to its shortest bond (to Te)", "isotope": "45Sc", "quadrupole_coupling_size_MHz": 1.14, "highest_NQR_line_MHz": 0.243}, "Pu": {"Vzz_1e21_V_per_m2": null}, "Te1": {"Vzz_1e21_V_per_m2": 6.7, "asymmetry": 0.67}, "Te2": {"Vzz_1e21_V_per_m2": 5.16, "asymmetry": 0.29}}}, "ground_state": {"method": "r²SCAN+rVV10", "program": "dft", "energy_above_hull_meV_per_atom": 6, "magnetic_order": "antiferromagnetic", "kind_of_order_is_decided_in_this_method": false}, "notes_on_the_results": {"notes": ["In 10²¹ V/m², Vzz comes out as +11.0 (asymmetry 0.10) at Pu. That isn't given as a value, since the f shell may be partly filled, and this calculation can't be relied on for which of its orbitals are filled.", "The remaining notes are on the crystal's structure and ground state.", "The ground state's moments on plutonium are the spins alone, without the orbital moments that spin–orbit coupling brings. The real moments on plutonium, and their order, may be quite different, or they may vanish.", "The magnetic order is undecided, since the lowest states are too close to rank with confidence.", "The gap depends on the order: in r²SCAN+rVV10 and on the same k-points, another state, with a net moment of 10.0 μB per formula unit, has a gap that is 0.31 eV narrower.", "The ground state's band edges weren't searched for again with spin–orbit coupling, so its gap with that may be too wide."]}, "run_times": {"this_property": ["r²SCAN+rVV10 single point with electric field gradients (24 atoms, 72 k-points, spin-polarised): 3.2 min on 16 vCPUs (Intel Xeon)."]}}